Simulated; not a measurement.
{"formula": "BaCaGa4", "space_group": "Imm2", "property": "relaxed structure and formation energy", "method": {"name": "r²SCAN", "program": "dft", "known_error": "On alloys and other crystals with few anions or none in our tests, it missed measured formation enthalpies by 0.05 eV per atom and volumes by 1.5% on average. Its competing phases and elements may have used any of our builds. Put on one zero, their energies agreed within 0.13 meV per atom in nine of ten, but about one magnetic run in fifty ended in another state."}, "notes": ["A learned potential took the relaxation's first steps, and DFT finished it. No distortion of lower symmetry was looked for, except any that an order of spins or orbitals brings, so the crystal may be unstable against one.", "The hull is built from a list of measured and predicted phases of these elements, in the same method. Most of those were relaxed by a learned potential and then loosely by DFT, which in a few left the potential's cell as it was.", "The states at the Fermi level are averaged over about 0.1 eV.", "A label such as Ga1 counts that element's sites, in the structure's order.", "The formation energy is relative to bcc Ba, fcc Ca and α-Ga.", "Our list of phases has no other structure of this formula, so none was compared."], "structure": {"cell": {"a": 4.726, "b": 7.91, "c": 7.586}, "sites": [["Ba", "2a", 0, 0, 0], ["Ca", "2b", 0, 0.5, 0.0985], ["Ga", "4d", 0, 0.1774, 0.4144], ["Ga", "4d", 0, 0.3266, 0.7306]], "relaxed_in": "r²SCAN", "before_relaxation": {"source": "a calculated one from the Alexandria database", "space_group": "Imm2", "cell": {"a": 4.775, "b": 7.945, "c": 7.719}, "sites": [["Ba", "2a", 0, 0, 0], ["Ca", "2b", 0, 0.5, 0.0966], ["Ga", "4d", 0, 0.1793, 0.411], ["Ga", "4d", 0, 0.3239, 0.7295]]}}, "values": {"formation_energy_eV_per_atom": -0.533, "energy_above_hull_meV_per_atom": 56, "cohesive_energy_eV_per_atom": 3.11, "band_gap_eV": 0.0, "states_at_fermi_level_per_eV_per_atom": 0.16, "unenhanced_sommerfeld_coefficient_mJ_per_K2_per_mol_of_atoms": 0.38, "density_g_per_cm3": 5.34, "volume_Å3_per_atom": 23.63, "magnetic_order": "none", "dimensions_of_bonding": 3, "is_polar": true, "nearest_neighbours_Å": {"Ga–Ga": 2.67, "Ca–Ga": 3.08, "Ba–Ga": 3.24}, "neighbours": {"Ba": "12 Ga at 3.24 to 3.54 Å and 2 Ca at 3.86 Å", "Ca": "12 Ga (6 at 3.08 to 3.11 and 6 at 3.50 to 3.64 Å) and 2 Ba at 3.86 Å", "Ga1": "4 Ga (1 at 2.67, 2 at 2.74 and 1 at 2.81 Å), 3 Ca (2 at 3.08 and 1 at 3.50 Å) and 3 Ba (1 at 3.44 and 2 at 3.54 Å)", "Ga2": "4 Ga (1 at 2.67 and 3 at 2.74 Å), 3 Ca (1 at 3.11 and 2 at 3.64 Å) and 3 Ba (2 at 3.24 and 1 at 3.29 Å)"}, "lowest_mixture_of_other_formulas": [{"formula": "BaGa2", "space_group": "P6/mmm", "share_of_atoms": 0.5, "formation_energy_eV_per_atom": -0.577, "structure_is_from": "the Materials Project"}, {"formula": "CaGa2", "space_group": "P6_3/mmc", "share_of_atoms": 0.5, "formation_energy_eV_per_atom": -0.601, "structure_is_from": "the Materials Project"}], "energy_above_that_mixture_meV_per_atom": 56}, "notes_on_the_results": {"notes": ["No moments survive from a start with parallel spins.", "Its electrons could fill whole bands, but these overlap the next by at least 0.86 eV."]}, "run_times": {"relaxation_and_ground_state": ["The learned potential PET-MAD, first guess at the structure, which DFT may not use (6 atoms): 13 s on 4 vCPUs (AMD EPYC).", "r²SCAN single point, 4 runs (6 atoms): from 8 s (75 k-points, spin-polarised) to 18 s (720 k-points) on 4 vCPUs (AMD EPYC), summing to 49 s.", "r²SCAN relaxation (6 atoms, 288 k-points, 5 steps): 14 s on 4 vCPUs (AMD EPYC).", "r²SCAN single point with band energies (6 atoms, 320 k-points, bands at 231 k-points): 12 s on 16 vCPUs (AMD EPYC).", "Together these used 8.3 vCPU-minutes."]}}